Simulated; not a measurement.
{"formula": "CsPu2Cl11", "space_group": "Ibam", "property": "orbital make-up of the electronic states", "method": {"name": "r²SCAN+U (U = 1 eV on Pu), with Löwdin's projections of the states", "program": "dft", "known_error": "We haven't tested it with a U on an f shell, and without a U another choice of orbitals often changes a share by 10 to 60% of itself, and typically moves a centre by 0.1 eV, or by 0.3 for an early metal's d and 0.7 for a metal's p."}, "notes": ["The DFT code projects the states on free atoms' orbitals, made orthogonal by Löwdin's method, and our own script averages over energy, so counts and shares are approximate.", "A shell's centre is the mean energy of the middle 80% of its filled states, over all its element's atoms, and its marks are the means around their 10% and 90% points. Its count includes its share of the bonds, so a formally empty shell has one too.", "Energies are from the valence-band top, and states are counted down to −12 eV, or −17 for Cs 5p, Pu 6d and Cl 3p. A shell may have gaps between its marks, so its centre is a mean and needn't be a level. Weight in a distant band can pull a mark far out, and the centre too.", "The U lowers the filled states of the shell that it acts on and raises the empty ones, so these figures depend on its size.", "In reality the 5f states of Pu are much changed by spin–orbit coupling and by correlation, which are left out, so their figures are only a rough guide.", "The shares of the highest filled and the lowest empty state are means over any states that are degenerate with them. Those within 0.3 eV can differ, since a flatter band nearby can outweigh that state.", "The rest of the states lies in shells that aren't named, such as most elements' outer s, or in no orbital, as between the atoms. Most metals' empty p shells aren't projected on, so their neighbours' counts and shares take in part of that weight.", "The empty d shell of Cs isn't projected on, so the other atoms' shares take in part of that weight.", "The d shell of Pu is wide enough to take in part of the neighbours' states, so its weight in the filled states can be too high.", "These states are calculated without spin–orbit coupling, which would split Cs 5p.", "The remaining notes are on the crystal's structure and ground state.", "r²SCAN+U can choose the wrong magnetic order, or give one to a crystal that really has none."], "caution": "The crystal's structure or ground state is in some doubt; see the notes after the results.", "values": {"filled_shells": {"Cs 5p": {"electrons_per_atom": 6.0, "centre_eV": -6.22, "lower_mark_eV": -6.2, "upper_mark_eV": -6.2}, "Pu 6d": {"electrons_per_atom": 2.4, "centre_eV": null, "lower_mark_eV": null, "upper_mark_eV": -1.5}, "Pu 5f": {"electrons_per_atom": 4.8, "centre_eV": -1.78, "lower_mark_eV": -2.3, "upper_mark_eV": -0.6}, "Cl 3p": {"electrons_per_atom": 5.2, "centre_eV": -1.26, "lower_mark_eV": -2.5, "upper_mark_eV": -0.2}}, "shares_within_0.3_eV_of_the_valence_band_top_percent": {"Cl 3p": 93, "Pu 5f": 6, "the rest": 1}, "shares_within_0.3_eV_of_the_conduction_band_bottom_percent": {"Pu 5f": 70, "Cl 3p": 27, "the rest": 2}, "shares_of_the_highest_filled_state_percent": {"Cl 3p": 92, "Pu 5f": 7, "the rest": 1}, "shares_of_the_lowest_empty_state_percent": {"Pu 5f": 71, "Cl 3p": 26, "the rest": 3}}, "structure": {"cell": {"a": 12.14, "b": 12.727, "c": 13.924}, "sites": [["Cs", "4a", 0, 0, 0.25], ["Pu", "8j", 0.1288, 0.3291, 0], ["Cl", "4d", 0.5, 0, 0], ["Cl", "8j", 0.243, 0.1682, 0], ["Cl", "16k", 0.007, 0.2512, 0.1257], ["Cl", "16k", 0.2448, 0.4105, 0.1286]], "relaxed_in": "r²SCAN+U (U = 1 eV on Pu)", "starting_structure": "a calculated one from the Alexandria database"}, "ground_state": {"method": "r²SCAN+U", "program": "dft", "energy_above_hull_meV_per_atom": 115, "magnetic_order": "antiferromagnetic"}, "notes_on_the_results": {"notes": ["Part of Pu 6d lies far down, among the s bands, which pull its lower mark down to −13.8 eV, and can pull its centre too, which comes out at −4.76 eV, so neither is given as a value.", "The highest energy at which Cs 5p holds most of the states is −6.20 eV, and the next band begins 2.90 eV above that.", "The remaining notes are on the crystal's structure and ground state.", "The ground state's moments on plutonium are the spins alone, without the orbital moments that spin–orbit coupling brings. The real moments on plutonium, and their order, may be quite different, or they may vanish.", "The electrons with a U may settle in several states, and this is the lowest that a search found in this cell."]}, "run_times": {"this_property": ["r²SCAN+U single point with density of states (28 atoms, 3×3×3 k-mesh, 7×7×7 k-mesh for the density of states, spin-polarised): 20 min on 16 vCPUs (Intel Xeon)."]}}